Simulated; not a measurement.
{"property": "XPS core-level shifts at a defect", "host": "zinc-blende InP", "formula": "InP", "space_group": "F-43m", "defect": "O on a site of P next to P on a site of In", "symbol": "O_P–P_In(+1)", "charge": 1, "series": ["Core-level shifts of O in zinc-blende InP", "Core-level shifts of the host's atoms around a guest on a site of P next to P on a site of In in zinc-blende InP"], "method": "Every value is calculated by DFT, and not measured, in the plane-wave PAW program VASP 6.6.1. The cell has 216 sites, on a lattice from r²SCAN in our DFT code, with one mean-value k-point, a cutoff of 410 eV and the PAW files In, O and P_GW. The In that gets a hole has In_d instead, whose d shell is in the valence, both with the hole and without, but not in the relaxation or the table of atoms. The start is the lowest state of this charge in an earlier search of many sites, shapes and spins, in r²SCAN and HSE06. Its relaxation is in the meta-GGA r²SCAN, as a closed shell. That state's bonds, charges and core levels are used to choose at most three atoms, within 5.5 Å of the defect. On that structure, r²SCAN, the screened hybrid HSE06 and the GGA PBEsol give each one's binding energy as the difference of two total energies (ΔSCF), without and with a whole core hole. Its electron leaves the cell, the valence electrons relax, and the atoms and the other core electrons are held. The hole has no spin, and there is no spin–orbit coupling. Such an energy holds a constant of the PAW file, so only its shift is given, from a reference in the same supercell. Our own code aligns each cell with the perfect one by its far atoms' core levels, and takes out the potential of a charged defect's images, as Kumagai and Oba's point charges (Phys. Rev. B 89, 195205) in the crystal's calculated static permittivity. Bader charges are from critic2, with the smooth valence density summed in the whole density's basins, so they can differ from all-electron ones. The warm-ups start from neutral atoms' density, which in a charged cell draws a harmless warning from VASP's mixer (BRMIX).", "definitions": "A positive shift is to a higher binding energy. It's that between two peaks of one sample, with one Fermi level, in the limit of few defects. A defect that moves the Fermi level also moves all the peaks together, which isn't counted. A charged defect's own potential is counted, with no screening by free carriers or by a nearby defect of the other sign. The initial-state part is from the Kohn–Sham core level in the ground state, and the screening part is the rest, which is negative where the electrons screen the hole better than at the reference. The final state is the one that an SCF with a closed shell reached, and there are no satellites, widths or intensities. Few atoms lie beside a dilute defect, so a shift doesn't show that its peak could be seen. A small v is a vacancy.", "lab_check": "This method missed its lab check, whose mark was a mean miss of 25%. On 36 shifts of a host's atom with one or two known bonds changed, r²SCAN's mean miss was 0.63 eV, or 56% of the measured shifts' mean size (59% in HSE06 and 52% in PBEsol). Of the 34 that were measured at 0.3 eV or more, it gave 33 the right sign and 1 almost no shift, but it gave the smaller shift of Si–H in silicon the wrong sign. All are lines of O, C, Si, Ge or As, so no metal's line was checked, and none was measured at a lone defect in a bulk crystal. They are of the same bond at a surface, at an interface or in a film, where its strain, screening and charge differ. Our shift was too large in 13 of the 14 where our defect was charged (mostly O–H), and too small in 15 of the 22 where it was neutral. On 6 shifts between two forms of a guest, mostly in heavily doped or implanted samples, r²SCAN's mean miss was 2.55 eV (89%), with every sign right. Most of that miss is from two shifts in SiO₂ between forms of opposite charge, which it made about 2.5 times too large.", "known_error": "In our tests in r²SCAN, a cell about twice as large moved 35 shifts at 16 charged defects by a mean 0.02 eV (1.5% of their mean size) and at most 0.08, and 12 shifts at 6 neutral ones by a mean 0.04 eV (6%) and at most 0.15, at a deep defect in silicon. A cutoff of 600 eV with harder PAW files for the light elements moved 20 shifts by a mean 0.01 eV (0.7%). Like atoms' core levels in the perfect cells differ by up to 0.04 eV, and mostly by under 0.01, so a shift of under 0.1 eV means little. Searching 61 defects again, with three times the random moves, found a lower state at 7 of their 183 stable charges (4%).", "notes": ["With one k-point, atoms that should be alike beside a deep defect in silicon can differ in their places and shifts, and the most shifted of them is the one given. This host's narrow gap probably gives it the same error.", "In our tests on a few gas molecules, the frozen core of this PAW file for P made P 2p shifts about 8% larger than all-electron ΔSCF's in PySCF."], "lines": [{"line": "O 1s", "atom": "O2", "which": "the defect's own O", "neighbours_in_r²SCAN": "3 In at 2.17 Å", "Bader_charge_in_r²SCAN_e": -1.11, "against": "the line of O_P(+1) in the same crystal", "shift_eV": {"r²SCAN": -0.75, "HSE06": -0.77, "PBEsol": -0.68}, "agreement_between_methods": "The three methods agree on the sign. They span 0.09 eV, or 12% of their mean size.", "parts_in_r²SCAN_eV": {"initial_state": -1.11, "screening": 0.36}, "alignment_and_images_included_in_r²SCAN_eV": -0.01, "reference_sites_in_r²SCAN": [{"neighbours": "4 In at 2.34 Å", "Bader_charge_e": -1.14}], "shift_in_r²SCAN_in_a_cell_of_512_sites_eV": -0.76}, {"line": "P 2p", "atom": "P1", "which": "part of the defect itself, on no site of P's own or sharing one", "neighbours_in_r²SCAN": "3 P at 2.25 Å", "Bader_charge_in_r²SCAN_e": 0.06, "against": "the line of P in the perfect crystal", "shift_eV": {"r²SCAN": 2.08, "HSE06": 2.06, "PBEsol": 1.85}, "agreement_between_methods": "The three methods agree on the sign. They span 0.23 eV, or 12% of their mean size.", "parts_in_r²SCAN_eV": {"initial_state": 1.8, "screening": 0.28}, "alignment_and_images_included_in_r²SCAN_eV": 0.13, "reference_sites_in_r²SCAN": [{"neighbours": "4 In at 2.56 Å", "Bader_charge_e": -0.82}], "shift_in_r²SCAN_in_a_cell_of_512_sites_eV": 2.09}, {"line": "In 3d", "atom": "In3", "which": "the In whose bonds the defect changes most, or one of several such, which is on or near a site of its own, 2.2 Å from the nearest part of the defect", "neighbours_in_r²SCAN": "1 O at 2.17 Å and 3 P at 2.55 to 2.58 Å", "Bader_charge_in_r²SCAN_e": 1.02, "against": "the line of In in the perfect crystal", "shift_eV": {"r²SCAN": 0.37, "HSE06": 0.4, "PBEsol": 0.33}, "agreement_between_methods": "The three methods agree on the sign. They span 0.07 eV, or 19% of their mean size.", "parts_in_r²SCAN_eV": {"initial_state": 0.22, "screening": 0.15}, "alignment_and_images_included_in_r²SCAN_eV": 0.12, "reference_sites_in_r²SCAN": [{"neighbours": "4 P at 2.56 Å", "Bader_charge_e": 0.82}], "shift_in_r²SCAN_in_a_cell_of_512_sites_eV": 0.38}], "structure_in_r²SCAN": {"shape": "One P lies on a 4-fold site of In, with 3 P at 2.25 Å. One O lies 0.71 Å from a 4-fold site of P, with 3 In at 2.17 Å. Those two atoms are 3.35 Å apart.", "largest_force_eV_per_Å": 0.04, "triplet_above_the_closed_shell_at_this_structure_and_k_point_eV": 1.59, "references": {"O_P(+1)": "One O lies on a 4-fold site of P, with 4 In at 2.34 Å."}, "primitive_cell_Å": ["2.9534 -2.9534 0.0000", "-2.9534 0.0000 -2.9533", "2.9534 2.9534 0.0000"], "supercell_matrix": [[-3, -6, -3], [-3, 0, 3], [-3, 0, -3]], "nearest_image_Å": 17.7}, "run_times": ["r²SCAN relaxation in VASP, with core levels and a triplet's single point, 2 runs (216 atoms): 2,002 to 2,052 s each on 16 vCPUs (AMD EPYC).", "r²SCAN relaxation of the perfect cell in VASP, with core levels (216 atoms): 463 s on 16 vCPUs (Intel Xeon).", "r²SCAN single point in VASP, and its Bader charges in critic2, 3 runs (216 atoms): 436 to 1,132 s each on 16 vCPUs (AMD EPYC, Intel Xeon).", "r²SCAN single points without a core hole and with each, in VASP, from a semilocal warm-up, 5 runs (216 atoms): 1,301 to 2,763 s each on 16 vCPUs (AMD EPYC, Intel Xeon).", "HSE06 single point without a core hole, in VASP, from a semilocal warm-up, 5 runs (216 atoms): 1,694 to 3,259 s each on 16 vCPUs (AMD EPYC, Intel Xeon).", "HSE06 single point with a core hole, in VASP, from a semilocal warm-up, 6 runs (216 atoms): 2,378 to 3,207 s each on 16 vCPUs (AMD EPYC, Intel Xeon).", "PBEsol single points without a core hole and with each, in VASP, from a semilocal warm-up, 5 runs (216 atoms): 555 to 1,367 s each on 16 vCPUs (AMD EPYC, Intel Xeon).", "PBEsol single point without a core hole, in VASP, from a semilocal warm-up (216 atoms): 196 s on 16 vCPUs (Intel Xeon).", "r²SCAN relaxation in VASP, with core levels and a triplet's single point, 2 runs (512 atoms): 7,540 to 10,287 s each on 32 vCPUs (Intel Xeon).", "r²SCAN relaxation of the perfect cell in VASP, with core levels (512 atoms): 2,296 s on 32 vCPUs (Intel Xeon).", "r²SCAN single points without a core hole and with each, in VASP, from a semilocal warm-up, 5 runs (512 atoms): 4,255 to 12,288 s each on 32 vCPUs (AMD EPYC)."]}